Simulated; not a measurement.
{"material": "amorphous Hf₀.₆Si₀.₄O₂ on GaP", "family": "amorphous insulators on silicon, germanium and other cubic channels", "design": {"channel": "GaP", "host": "Hf", "guest": "Si", "share": 0.4, "nitrogen": 0}, "what": "one periodic stack of amorphous Hf₀.₆Si₀.₄O₂ and GaP(001), with two interfaces", "formula": "Ga48Hf24O92P40Si16", "method": "A stack is periodic, with two abrupt interfaces on GaP(001), and has no native oxide, interlayer, hydrogen or fixed charge. Both of the channel's faces end in Ga. The insulator has just enough extra anions to take the electrons of the faces' cut bonds. The insulator was melted and quenched between the faces by the learned potential PET-MAD, with every mass set to 25 u, under restraints that keep the channel whole, its back bonds free of anions, the anions apart and the film unpolarised. Then r²SCAN relaxed it for up to about eight steps at one k-point, with the channel's inner planes held, and lined up the two sides by the potentials at their atoms. The insulator's edges are medians over 6 cells of the glass alone, which PET-MAD quenched and r²SCAN relaxed. They are from PBE0 with 1/ε∞ of exact exchange, in one snapshot of PET-MAD's zero-point and 300 K vibrations. The channel's edges are HSE06's at r²SCAN's lattice, with the valence edge raised as spin–orbit coupling raises r²SCAN's. The code is our DFT code, but for the channel's lattice and spin–orbit shift and the glass's ε∞, which are VASP's.", "check_against_measurements": {"summary": "This method failed its check, against internal photoemission from one group on 12 channels and photoemission from seven groups on silicon. Between channels, a change in the insulator's conduction edge over the channel's valence edge was 0.68 eV off (root mean square), where 0.5 was allowed and predicting no change gives 0.70. A change of insulator was 0.69 eV off for electrons, against 0.64, and 0.87 for holes, against 0.92. Without silica, both were about twice as far off as predicting no change. Against internal photoemission, the conduction edges of insulators other than silica lay 0.5 eV too low on silicon, on average, and 0.5 eV too high on germanium. Barriers for holes were 0.7 eV too high on average, and Al₂O₃'s and HfO₂'s on silicon 0.9 to 2.3 eV too high. Nine of the alloy channels weren't compared, SiGe among them. The channel's gap, which the barrier for electrons subtracts, is unchecked, as are the density, the permittivity and the bonds.", "properties": {}}, "caveats": ["The potential feels no long-range field, and it sets where the ions near the interface end up, and so the interface's dipole. Melting eight pairs again in r²SCAN moved their mean barriers by up to 0.7 eV, and the standard errors leave that out.", "A stack has a gap if r²SCAN gives it over 0.3 eV at its one k-point. The others are averaged in, and the mean is unsound if they are the majority.", "By our own rule, a cell is partly crystallised if its cations' strongest Bragg peak is over half a perfect crystal's. Glassy ones have 0.15 to 0.4 of it, and some lie between.", "The hybrid's gaps of these glasses can miss those of real films by about 2 eV either way. Silica's is 9.9 eV against a measured 8.9 (Afanas'ev and Stesmans, 2000)."], "this_stack": {"electron_barrier_ev": 2.475, "hole_barrier_ev": 2.662, "r2scan_gap_at_one_k_point_ev": 1.898}, "mean_of_all_stacks": {"electron_barrier_ev": 2.236, "hole_barrier_ev": 2.903, "percent_with_a_gap": 100.0}, "partly_crystallised": false, "strongest_bragg_peak_of_the_cations": 0.169, "mean_atom_of_the_channel_faces": {"bonds_to_insulator_anions": 2.0, "bonds_to_insulator_cations": 0.062, "bonds_along_the_face": 0.0, "share_with_under_four_bonds": 0.062}, "largest_force_left_ev_angstrom": 0.076, "quench_ps": 13.8, "structure_from_learned_potential": {"lattice_angstrom": [[10.9, 0.0, 0.0], [0.0, 10.9, 0.0], [0.0, 0.0, 31.996]], "sites_fractional": [["Ga", 0.9954, 0.003, 0.4235], ["Ga", 0.2716, 0.2618, 0.4306], ["Ga", 0.0324, 0.5223, 0.4313], ["Ga", 0.2294, 0.7447, 0.4187], ["Ga", 0.5425, 0.0064, 0.433], ["Ga", 0.729, 0.2396, 0.4288], ["Ga", 0.486, 0.5086, 0.4216], ["Ga", 0.8072, 0.767, 0.4317], ["P", 0.1335, 0.3754, 0.3874], ["P", 0.384, 0.1162, 0.3902], ["P", 0.1231, 0.8856, 0.3793], ["P", 0.3713, 0.6345, 0.3798], ["P", 0.6262, 0.3839, 0.385], ["P", 0.869, 0.1313, 0.3844], ["P", 0.6465, 0.8706, 0.3882], ["P", 0.8908, 0.6227, 0.385], ["Ga", 0.002, 0.2533, 0.3431], ["Ga", 0.2579, 0.0074, 0.3415], ["Ga", 0.0018, 0.7509, 0.3398], ["Ga", 0.2489, 0.4973, 0.3402], ["Ga", 0.4996, 0.2504, 0.3437], ["Ga", 0.7517, 0.0014, 0.3414], ["Ga", 0.51, 0.7583, 0.3418], ["Ga", 0.7548, 0.504, 0.3423], ["P", 0.125, 0.125, 0.2981], ["P", 0.375, 0.375, 0.2981], ["P", 0.125, 0.625, 0.2981], ["P", 0.375, 0.875, 0.2981], ["P", 0.625, 0.125, 0.2981], ["P", 0.875, 0.375, 0.2981], ["P", 0.625, 0.625, 0.2981], ["P", 0.875, 0.875, 0.2981], ["Ga", 0.0, 0.0, 0.2555], ["Ga", 0.25, 0.25, 0.2555], ["Ga", 0.0, 0.5, 0.2555], ["Ga", 0.25, 0.75, 0.2555], ["Ga", 0.5, 0.0, 0.2555], ["Ga", 0.75, 0.25, 0.2555], ["Ga", 0.5, 0.5, 0.2555], ["Ga", 0.75, 0.75, 0.2555], ["P", 0.125, 0.375, 0.2129], ["P", 0.375, 0.125, 0.2129], ["P", 0.125, 0.875, 0.2129], ["P", 0.375, 0.625, 0.2129], ["P", 0.625, 0.375, 0.2129], ["P", 0.875, 0.125, 0.2129], ["P", 0.625, 0.875, 0.2129], ["P", 0.875, 0.625, 0.2129], ["Ga", 0.0, 0.25, 0.1703], ["Ga", 0.25, 0.0, 0.1703], ["Ga", 0.0, 0.75, 0.1703], ["Ga", 0.25, 0.5, 0.1703], ["Ga", 0.5, 0.25, 0.1703], ["Ga", 0.75, 0.0, 0.1703], ["Ga", 0.5, 0.75, 0.1703], ["Ga", 0.75, 0.5, 0.1703], ["P", 0.125, 0.125, 0.1277], ["P", 0.375, 0.375, 0.1277], ["P", 0.125, 0.625, 0.1277], ["P", 0.375, 0.875, 0.1277], ["P", 0.625, 0.125, 0.1277], ["P", 0.875, 0.375, 0.1277], ["P", 0.625, 0.625, 0.1277], ["P", 0.875, 0.875, 0.1277], ["Ga", 0.01, 0.9883, 0.0862], ["Ga", 0.2527, 0.2525, 0.0871], ["Ga", 0.0007, 0.4986, 0.0852], ["Ga", 0.2558, 0.747, 0.0849], ["Ga", 0.4981, 0.9984, 0.0853], ["Ga", 0.7527, 0.2501, 0.0859], ["Ga", 0.496, 0.5021, 0.0831], ["Ga", 0.7496, 0.7484, 0.086], ["P", 0.1356, 0.3803, 0.0433], ["P", 0.3721, 0.1266, 0.0454], ["P", 0.1288, 0.8655, 0.0413], ["P", 0.3793, 0.6334, 0.0398], ["P", 0.6325, 0.3733, 0.0419], ["P", 0.8906, 0.1221, 0.0456], ["P", 0.6211, 0.8635, 0.041], ["P", 0.8728, 0.6245, 0.0434], ["Ga", 0.0314, 0.2338, 0.006], ["Ga", 0.2446, 0.0068, 0.0011], ["Ga", 0.0046, 0.7302, 0.9984], ["Ga", 0.2295, 0.5299, 0.9984], ["Ga", 0.5114, 0.234, 0.0053], ["Ga", 0.746, 0.0077, 0.0124], ["Ga", 0.533, 0.7369, 0.9872], ["Ga", 0.7441, 0.5127, 0.9995], ["O", 0.4458, 0.2916, 0.7726], ["Si", 0.66, 0.79, 0.58], ["Hf", 0.8395, 0.6981, 0.654], ["O", 0.0861, 0.8474, 0.6195], ["Hf", 0.0855, 0.8129, 0.4992], ["Hf", 0.9965, 0.4549, 0.9262], ["O", 0.3848, 0.3888, 0.4445], ["O", 0.7997, 0.9837, 0.7587], ["O", 0.2973, 0.6889, 0.6159], ["Hf", 0.0993, 0.1729, 0.9159], ["Si", 0.358, 0.6152, 0.9209], ["O", 0.5679, 0.8122, 0.6186], ["O", 0.5989, 0.0533, 0.9061], ["O", 0.2822, 0.8149, 0.4682], ["O", 0.822, 0.5222, 0.9443], ["O", 0.7933, 0.7388, 0.7667], ["O", 0.5273, 0.812, 0.7581], ["O", 0.2209, 0.748, 0.5397], ["O", 0.1511, 0.2014, 0.8483], ["Si", 0.6197, 0.1673, 0.9361], ["Hf", 0.3907, 0.8471, 0.6244], ["O", 0.6833, 0.9186, 0.8255], ["Si", 0.2016, 0.121, 0.7044], ["Hf", 0.3856, 0.7349, 0.5117], ["O", 0.5771, 0.2834, 0.8373], ["O", 0.9539, 0.2642, 0.5327], ["O", 0.795, 0.3352, 0.4697], ["O", 0.7897, 0.1438, 0.8256], ["O", 0.2643, 0.3757, 0.6441], ["O", 0.3045, 0.0075, 0.6136], ["Si", 0.8646, 0.8535, 0.7441], ["O", 0.153, 0.7246, 0.8187], ["O", 0.2663, 0.4408, 0.7326], ["O", 0.4996, 0.2008, 0.6225], ["Hf", 0.1478, 0.3933, 0.8443], ["O", 0.9499, 0.3268, 0.6146], ["Si", 0.1242, 0.6945, 0.8654], ["O", 0.5485, 0.416, 0.6972], ["O", 0.9926, 0.6053, 0.6383], ["O", 0.2554, 0.6968, 0.8939], ["Hf", 0.0694, 0.432, 0.6409], ["O", 0.9436, 0.094, 0.5911], ["O", 0.9341, 0.8696, 0.4564], ["O", 0.0262, 0.7886, 0.8871], ["Hf", 0.6414, 0.7356, 0.7971], ["O", 0.5031, 0.528, 0.6284], ["O", 0.3894, 0.1349, 0.8313], ["Hf", 0.1775, 0.8586, 0.7726], ["O", 0.0044, 0.8518, 0.7581], ["O", 0.6656, 0.9118, 0.55], ["O", 0.4463, 0.866, 0.874], ["O", 0.7364, 0.2404, 0.9182], ["O", 0.1528, 0.8841, 0.9463], ["O", 0.7485, 0.2394, 0.5784], ["O", 0.1846, 0.1811, 0.575], ["Si", 0.4288, 0.7686, 0.7226], ["Si", 0.131, 0.3792, 0.7397], ["O", 0.1491, 0.3526, 0.91], ["O", 0.5147, 0.9103, 0.4818], ["Hf", 0.3996, 0.3359, 0.7157], ["O", 0.607, 0.677, 0.5503], ["O", 0.5914, 0.0985, 0.7828], ["O", 0.9351, 0.3588, 0.8731], ["Hf", 0.3189, 0.1989, 0.6211], ["O", 0.044, 0.4254, 0.7021], ["Hf", 0.1173, 0.1611, 0.5153], ["O", 0.8535, 0.8311, 0.6942], ["O", 0.6785, 0.4602, 0.8716], ["O", 0.0773, 0.5869, 0.9726], ["Hf", 0.3945, 0.4046, 0.5078], ["O", 0.0824, 0.1043, 0.458], ["O", 0.2126, 0.9727, 0.8205], ["O", 0.6489, 0.1167, 0.9845], ["O", 0.4822, 0.6423, 0.7017], ["Hf", 0.1067, 0.0187, 0.6034], ["O", 0.8228, 0.4755, 0.5329], ["Hf", 0.5713, 0.2453, 0.569], ["O", 0.5169, 0.1011, 0.5381], ["Hf", 0.321, 0.8911, 0.919], ["Hf", 0.7681, 0.2936, 0.8618], ["O", 0.9738, 0.2907, 0.9558], ["Hf", 0.1061, 0.6928, 0.5882], ["Si", 0.0163, 0.8876, 0.9253], ["O", 0.6066, 0.5837, 0.975], ["O", 0.6289, 0.1321, 0.4542], ["Si", 0.8952, 0.3823, 0.5026], ["O", 0.9929, 0.7273, 0.5404], ["O", 0.6827, 0.7143, 0.8624], ["O", 0.4807, 0.5726, 0.8946], ["O", 0.3796, 0.9666, 0.9694], ["O", 0.0153, 0.4346, 0.4799], ["O", 0.3094, 0.5054, 0.9489], ["O", 0.1386, 0.1244, 0.6576], ["Hf", 0.3416, 0.5061, 0.6015], ["O", 0.3839, 0.3345, 0.5698], ["O", 0.1083, 0.9808, 0.5331], ["Si", 0.7227, 0.0393, 0.7974], ["O", 0.3573, 0.5585, 0.539], ["O", 0.792, 0.7576, 0.5993], ["O", 0.9239, 0.8344, 0.9615], ["O", 0.3407, 0.1754, 0.6896], ["O", 0.1122, 0.662, 0.452], ["O", 0.153, 0.5096, 0.59], ["Si", 0.2544, 0.091, 0.8449], ["Si", 0.8941, 0.2291, 0.582], ["O", 0.4103, 0.8639, 0.6843], ["O", 0.0851, 0.4044, 0.7868], ["O", 0.5053, 0.255, 0.9487], ["O", 0.5705, 0.3851, 0.5225], ["O", 0.5574, 0.5728, 0.7996], ["O", 0.2985, 0.7505, 0.7453], ["O", 0.7065, 0.5907, 0.6713], ["O", 0.4954, 0.5782, 0.4765], ["O", 0.4311, 0.8696, 0.5526], ["O", 0.2048, 0.9971, 0.7298], ["O", 0.3982, 0.7327, 0.95], ["O", 0.2604, 0.2593, 0.4915], ["Hf", 0.5018, 0.4598, 0.8409], ["O", 0.9838, 0.027, 0.9111], ["Si", 0.5366, 0.9578, 0.5295], ["Si", 0.5642, 0.5481, 0.6743], ["Hf", 0.6716, 0.5565, 0.5101], ["O", 0.147, 0.1332, 0.9767], ["O", 0.3206, 0.4361, 0.8424], ["O", 0.6375, 0.7852, 0.9381], ["Si", 0.5005, 0.194, 0.805], ["Hf", 0.6715, 0.6034, 0.9125], ["O", 0.073, 0.5547, 0.874], ["Hf", 0.616, 0.8851, 0.8852], ["O", 0.15, 0.2301, 0.7347], ["O", 0.746, 0.6657, 0.4711], ["O", 0.2528, 0.0621, 0.8963]]}, "structure_after_r2scan": {"lattice_angstrom": [[10.9, 0.0, 0.0], [0.0, 10.9, 0.0], [0.0, 0.0, 31.996]], "sites_fractional": [["Ga", 0.9891, 0.0018, 0.4214], ["Ga", 0.2604, 0.2576, 0.4293], ["Ga", 0.0235, 0.5204, 0.4297], ["Ga", 0.223, 0.7418, 0.4176], ["Ga", 0.5334, 0.0058, 0.4309], ["Ga", 0.7213, 0.2396, 0.4267], ["Ga", 0.4768, 0.5048, 0.4201], ["Ga", 0.7969, 0.7667, 0.4299], ["P", 0.1274, 0.375, 0.3862], ["P", 0.3781, 0.1156, 0.3892], ["P", 0.1189, 0.8842, 0.3783], ["P", 0.3665, 0.6345, 0.3786], ["P", 0.62, 0.3837, 0.3835], ["P", 0.8641, 0.1319, 0.3832], ["P", 0.6409, 0.8704, 0.387], ["P", 0.8842, 0.6219, 0.384], ["Ga", 0.9996, 0.2517, 0.3424], ["Ga", 0.2554, 0.005, 0.3409], ["Ga", 0.9988, 0.7482, 0.3395], ["Ga", 0.2464, 0.4955, 0.3399], ["Ga", 0.4961, 0.2482, 0.3432], ["Ga", 0.7491, 0.9999, 0.3409], ["Ga", 0.5077, 0.7568, 0.3413], ["Ga", 0.7518, 0.5021, 0.3417], ["P", 0.125, 0.125, 0.2981], ["P", 0.375, 0.375, 0.2981], ["P", 0.125, 0.625, 0.2981], ["P", 0.375, 0.875, 0.2981], ["P", 0.625, 0.125, 0.2981], ["P", 0.875, 0.375, 0.2981], ["P", 0.625, 0.625, 0.2981], ["P", 0.875, 0.875, 0.2981], ["Ga", 0.0, 0.0, 0.2555], ["Ga", 0.25, 0.25, 0.2555], ["Ga", 0.0, 0.5, 0.2555], ["Ga", 0.25, 0.75, 0.2555], ["Ga", 0.5, 0.0, 0.2555], ["Ga", 0.75, 0.25, 0.2555], ["Ga", 0.5, 0.5, 0.2555], ["Ga", 0.75, 0.75, 0.2555], ["P", 0.125, 0.375, 0.2129], ["P", 0.375, 0.125, 0.2129], ["P", 0.125, 0.875, 0.2129], ["P", 0.375, 0.625, 0.2129], ["P", 0.625, 0.375, 0.2129], ["P", 0.875, 0.125, 0.2129], ["P", 0.625, 0.875, 0.2129], ["P", 0.875, 0.625, 0.2129], ["Ga", 0.0, 0.25, 0.1703], ["Ga", 0.25, 0.0, 0.1703], ["Ga", 0.0, 0.75, 0.1703], ["Ga", 0.25, 0.5, 0.1703], ["Ga", 0.5, 0.25, 0.1703], ["Ga", 0.75, 0.0, 0.1703], ["Ga", 0.5, 0.75, 0.1703], ["Ga", 0.75, 0.5, 0.1703], ["P", 0.125, 0.125, 0.1277], ["P", 0.375, 0.375, 0.1277], ["P", 0.125, 0.625, 0.1277], ["P", 0.375, 0.875, 0.1277], ["P", 0.625, 0.125, 0.1277], ["P", 0.875, 0.375, 0.1277], ["P", 0.625, 0.625, 0.1277], ["P", 0.875, 0.875, 0.1277], ["Ga", 0.008, 0.9894, 0.0858], ["Ga", 0.2504, 0.2542, 0.0868], ["Ga", 0.9979, 0.5002, 0.0849], ["Ga", 0.2533, 0.7486, 0.0842], ["Ga", 0.4988, 0.9978, 0.085], ["Ga", 0.7519, 0.2499, 0.0855], ["Ga", 0.4951, 0.5024, 0.0829], ["Ga", 0.7475, 0.7499, 0.0853], ["P", 0.1293, 0.3785, 0.0424], ["P", 0.3714, 0.1277, 0.0454], ["P", 0.125, 0.8659, 0.0398], ["P", 0.3723, 0.6294, 0.0387], ["P", 0.6305, 0.3734, 0.0412], ["P", 0.8864, 0.1204, 0.0446], ["P", 0.6159, 0.8618, 0.0396], ["P", 0.868, 0.624, 0.0422], ["Ga", 0.0244, 0.2324, 0.0042], ["Ga", 0.2429, 0.0111, 0.0015], ["Ga", 0.9977, 0.7304, 0.9966], ["Ga", 0.2167, 0.5271, 0.9967], ["Ga", 0.5086, 0.2355, 0.0045], ["Ga", 0.7417, 0.0058, 0.0107], ["Ga", 0.5175, 0.7318, 0.9864], ["Ga", 0.7357, 0.5146, 0.9975], ["O", 0.4131, 0.272, 0.7644], ["Si", 0.637, 0.7912, 0.5774], ["Hf", 0.8143, 0.6917, 0.6511], ["O", 0.059, 0.8448, 0.6158], ["Hf", 0.0742, 0.8119, 0.4967], ["Hf", 0.9804, 0.4517, 0.9238], ["O", 0.3756, 0.3841, 0.4419], ["O", 0.7817, 0.9776, 0.757], ["O", 0.2758, 0.6866, 0.6137], ["Hf", 0.0912, 0.1683, 0.9144], ["Si", 0.3395, 0.6133, 0.9196], ["O", 0.545, 0.8096, 0.6161], ["O", 0.5893, 0.0487, 0.9063], ["O", 0.2729, 0.8126, 0.467], ["O", 0.8083, 0.5221, 0.9417], ["O", 0.7704, 0.7333, 0.7653], ["O", 0.5101, 0.8117, 0.7543], ["O", 0.2056, 0.7496, 0.5385], ["O", 0.139, 0.1979, 0.8456], ["Si", 0.6118, 0.1651, 0.935], ["Hf", 0.3681, 0.8455, 0.6219], ["O", 0.6615, 0.9179, 0.8237], ["Si", 0.1767, 0.116, 0.6999], ["Hf", 0.3724, 0.7337, 0.5113], ["O", 0.5592, 0.2902, 0.8283], ["O", 0.9335, 0.2642, 0.5296], ["O", 0.7793, 0.3421, 0.467], ["O", 0.7703, 0.1421, 0.8227], ["O", 0.2448, 0.373, 0.6426], ["O", 0.2793, 0.0038, 0.6097], ["Si", 0.8426, 0.846, 0.7418], ["O", 0.1348, 0.7252, 0.8169], ["O", 0.2385, 0.4444, 0.73], ["O", 0.4774, 0.1942, 0.6188], ["Hf", 0.1285, 0.3893, 0.8412], ["O", 0.9297, 0.3253, 0.611], ["Si", 0.1073, 0.6925, 0.8636], ["O", 0.5153, 0.4133, 0.6937], ["O", 0.968, 0.6017, 0.6349], ["O", 0.2388, 0.6942, 0.8918], ["Hf", 0.0461, 0.4303, 0.6384], ["O", 0.9216, 0.0921, 0.5865], ["O", 0.9251, 0.8682, 0.4536], ["O", 0.0091, 0.7868, 0.8853], ["Hf", 0.6193, 0.7379, 0.7957], ["O", 0.4829, 0.5266, 0.6244], ["O", 0.3787, 0.1328, 0.8299], ["Hf", 0.1563, 0.8553, 0.7694], ["O", 0.9835, 0.8406, 0.7543], ["O", 0.6462, 0.9159, 0.549], ["O", 0.431, 0.8629, 0.8728], ["O", 0.7224, 0.24, 0.9137], ["O", 0.1393, 0.8786, 0.9442], ["O", 0.7281, 0.2394, 0.5751], ["O", 0.1632, 0.181, 0.5717], ["Si", 0.4095, 0.7692, 0.7195], ["Si", 0.1056, 0.3779, 0.7368], ["O", 0.1313, 0.3483, 0.9062], ["O", 0.5027, 0.9107, 0.4794], ["Hf", 0.3636, 0.3327, 0.71], ["O", 0.5815, 0.6838, 0.5454], ["O", 0.5745, 0.0961, 0.7786], ["O", 0.9151, 0.3615, 0.8699], ["Hf", 0.2975, 0.1941, 0.6175], ["O", 0.0169, 0.421, 0.6993], ["Hf", 0.0998, 0.163, 0.5124], ["O", 0.8264, 0.8229, 0.6919], ["O", 0.6565, 0.4577, 0.8699], ["O", 0.0643, 0.5841, 0.9706], ["Hf", 0.3784, 0.4051, 0.5055], ["O", 0.0771, 0.1076, 0.454], ["O", 0.1999, 0.9742, 0.8149], ["O", 0.6485, 0.1199, 0.9833], ["O", 0.4614, 0.6445, 0.6972], ["Hf", 0.0831, 0.0151, 0.5995], ["O", 0.8073, 0.4792, 0.5308], ["Hf", 0.5514, 0.2456, 0.5665], ["O", 0.4985, 0.1051, 0.5334], ["Hf", 0.3073, 0.8883, 0.9184], ["Hf", 0.7495, 0.2953, 0.8576], ["O", 0.9631, 0.2884, 0.9543], ["Hf", 0.0858, 0.6904, 0.5852], ["Si", 0.0027, 0.8855, 0.924], ["O", 0.5938, 0.5791, 0.9738], ["O", 0.6251, 0.1283, 0.4513], ["Si", 0.8793, 0.3855, 0.5006], ["O", 0.978, 0.7231, 0.5359], ["O", 0.6659, 0.7123, 0.8611], ["O", 0.4615, 0.5725, 0.893], ["O", 0.3708, 0.965, 0.9677], ["O", 0.0022, 0.433, 0.4782], ["O", 0.2927, 0.5005, 0.9466], ["O", 0.1104, 0.1201, 0.6537], ["Hf", 0.3199, 0.5033, 0.5989], ["O", 0.3643, 0.3342, 0.5671], ["O", 0.0904, 0.9815, 0.5294], ["Si", 0.7033, 0.0369, 0.795], ["O", 0.3377, 0.5576, 0.5368], ["O", 0.7679, 0.7512, 0.5961], ["O", 0.9111, 0.8345, 0.9606], ["O", 0.3157, 0.1662, 0.6841], ["O", 0.1044, 0.6592, 0.4499], ["O", 0.132, 0.507, 0.5877], ["Si", 0.2422, 0.0878, 0.8417], ["Si", 0.8734, 0.2281, 0.5784], ["O", 0.3878, 0.8654, 0.6814], ["O", 0.0593, 0.3968, 0.7841], ["O", 0.4967, 0.252, 0.9477], ["O", 0.5541, 0.3868, 0.5209], ["O", 0.5337, 0.5762, 0.7982], ["O", 0.2796, 0.7502, 0.7424], ["O", 0.684, 0.5815, 0.6681], ["O", 0.4795, 0.576, 0.4747], ["O", 0.4121, 0.8753, 0.5502], ["O", 0.1754, 0.9924, 0.7254], ["O", 0.3795, 0.7284, 0.9496], ["O", 0.2453, 0.26, 0.4894], ["Hf", 0.4815, 0.462, 0.8392], ["O", 0.9728, 0.0255, 0.9097], ["Si", 0.5189, 0.9608, 0.5269], ["Si", 0.5396, 0.5443, 0.6712], ["Hf", 0.6548, 0.558, 0.5078], ["O", 0.1424, 0.1326, 0.975], ["O", 0.301, 0.4325, 0.8381], ["O", 0.618, 0.7811, 0.937], ["Si", 0.4808, 0.1925, 0.7992], ["Hf", 0.6533, 0.6002, 0.911], ["O", 0.0578, 0.5522, 0.8716], ["Hf", 0.6002, 0.8819, 0.8843], ["O", 0.134, 0.2306, 0.7297], ["O", 0.7294, 0.6637, 0.4678], ["O", 0.2398, 0.0549, 0.8928]]}, "definitions": "The barrier for holes is the channel's valence edge less the insulator's, and that for electrons is the insulator's conduction edge less the channel's. By our own rule, the glass's valence edge passes over one filled level for every 20 anions, which in oxides usually puts it 0.2 to 0.7 eV under the highest, and with nitrogen can put it further. Its conduction edge passes over up to as many empty levels that are spread over fewer than ten atoms.", "run_times": ["r²SCAN and HSE06 on the channel's crystal in our DFT code (8 atoms): 15 s on 16 vCPUs (AMD EPYC).", "melt, quench and vibrations of the glass with PET-MAD, 6 runs (105 atoms): 1,187 to 1,259 s each on 4 vCPUs (Intel Xeon).", "r²SCAN relaxation of the glass in our DFT code, 6 runs (105 atoms): 178 to 429 s each on 16 vCPUs (AMD EPYC, Intel Xeon).", "levels of the glass in our DFT code, once with HSE06 and twice with dielectric-dependent PBE0, 6 runs (105 atoms): 356 to 573 s each on 16 vCPUs (AMD EPYC, Intel Xeon).", "melt and quench of the insulator on the channel with PET-MAD, 10 runs (220 atoms): 977 to 1,707 s each on 16 vCPUs (AMD EPYC).", "r²SCAN relaxation of the stack in our DFT code, 10 runs (220 atoms): 236 to 488 s each on 16 vCPUs (Intel Xeon)."]}